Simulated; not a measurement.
{"formula": "MnPt2Au", "space_group": "I4/mmm", "property": "orbital make-up of the electronic states", "method": {"name": "r²SCAN, with Löwdin's projections of the states", "program": "our DFT code", "known_error": "In our tests on 61 crystals, our DFT code and VASP agreed within 0.05 eV on a centre and 1 point on a share nine times in ten, but another choice of orbitals often changes a share by 10 to 60% of itself, and typically moves a centre by 0.1 eV, or by 0.3 for an early metal's d and 0.7 for a metal's p."}, "notes": ["Our DFT code projects the states on free atoms' orbitals, made orthogonal by Löwdin's method, and our own script averages over energy, so counts and shares are approximate.", "A shell's centre is the mean energy of the middle 80% of its filled states, over all its element's atoms, and its marks are the means around their 10% and 90% points. Its count includes its share of the bonds, so a formally empty shell has one too.", "Energies are from the Fermi level, and states are counted down to −12 eV. A shell may have gaps between its marks, so its centre is a mean and needn't be a level. Weight in a distant band can pull a mark far out, and the centre too.", "Densities of states are of both spins, and are converged to about 5%, except beside narrow peaks and in dips. Those at the Fermi level are averaged over about 0.1 eV, so beside a steep edge they take in its tail.", "The rest of the states lies in shells that aren't named, such as most elements' outer s, or in no orbital, as between the atoms. Most metals' empty p shells aren't projected on, so their neighbours' counts and shares take in part of that weight.", "These states are calculated without spin–orbit coupling, which would split Au 5d and Pt 5d.", "The remaining notes are on the crystal's structure and ground state.", "r²SCAN can give a metal moments that are too large, or that the real one lacks, and can choose the wrong order."], "values": {"filled_shells": {"Mn 3d": {"electrons_per_atom": 5.4, "centre_eV": -2.99, "lower_mark_eV": -5.1, "upper_mark_eV": -1.2}, "Pt 5d": {"electrons_per_atom": 9.1, "centre_eV": -2.89, "lower_mark_eV": -5.7, "upper_mark_eV": -0.7}, "Au 5d": {"electrons_per_atom": 9.7, "centre_eV": -4.58, "lower_mark_eV": -6.1, "upper_mark_eV": -1.6}}, "states_at_the_fermi_level_per_eV_per_atom": 0.5, "mean_states_per_eV_per_atom_in_ranges_from_the_fermi_level": {"−1.5 to 0 eV": 1.09, "−0.3 to 0 eV": 0.51, "0 to 0.3 eV": 0.41, "0 to 1.5 eV": 0.29}, "shares_at_the_fermi_level_percent": {"Pt 5d": 45, "Mn 3d": 14, "Au 5d": 9, "the rest": 32}, "states_at_the_fermi_level_per_eV_per_atom_of_its_element": {"Mn 3d": 0.28, "Pt 5d": 0.44, "Au 5d": 0.18}}, "structure": {"cell": {"a": 3.977, "c": 7.902}, "sites": [["Mn", "2a", 0, 0, 0], ["Pt", "4d", 0, 0.5, 0.25], ["Au", "2b", 0, 0, 0.5]], "relaxed_in": "r²SCAN", "starting_structure": "a calculated one from the Alexandria database"}, "ground_state": {"method": "r²SCAN", "program": "our DFT code", "energy_above_hull_meV_per_atom": 60, "magnetic_order": "antiferromagnetic"}, "notes_on_the_results": {"notes": ["Within 1.5 eV of the Fermi level the density of states, per eV and atom and averaged over about 0.1 eV, is highest (1.48) at −0.55 eV. Within 1.5 eV of the Fermi level it is lowest (0.18) at +0.55 eV."]}, "run_times": {"this_property": ["Our DFT code, r²SCAN single point with density of states (8 atoms, 405 k-points, 2,601-point k-mesh for the density of states, spin-polarised): 9 s on 16 vCPUs (AMD EPYC)."]}}